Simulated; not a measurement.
{"formula": "LiGaO2", "space_group": "Pna2_1", "property": "relaxed structure and ground state", "method": {"name": "PBE", "program": "dft", "in_general": "The crystal is relaxed with density functional theory in a plane-wave PAW code, using PBE, a GGA functional, with spin. DFT starts from a learned potential's guess (PET-MAD or PET-OMat) where that lies near the starting structure, and from the starting structure too where the guess goes far. A few collinear magnetic orders are tried wherever a moment survives, and the relaxation keeps the starting symmetry unless such an order lowers it. All this is at 0 K, for perfectly ordered crystals, without zero-point energy, spin–orbit coupling, a Hubbard U or long-range dispersion forces."}, "values": {"volume_Å3_per_atom": 11.16, "density_g_per_cm3": 4.04, "formation_energy_eV_per_atom": -2.017, "band_gap_eV": 3.21, "least_direct_gap_eV": 3.21, "magnetic_order": "none"}, "structure": {"cell": {"a": 5.46, "b": 6.433, "c": 5.084}, "sites": [["Li", "4a", 0.0825, 0.1245, 0], ["Ga", "4a", 0.0817, 0.6261, -0.004], ["O", "4a", 0.0699, 0.6136, 0.6268], ["O", "4a", 0.0919, 0.1371, 0.6058]], "relaxed_in": "PBE", "starting_structure": "a measured one from the Crystallography Open Database", "before_relaxation": {"space_group": "Pna2_1", "cell": {"a": 5.395, "b": 6.367, "c": 5.005}, "sites": [["Li", "4a", 0.082, 0.128, 0], ["Ga", "4a", 0.0823, 0.6263, 0.01], ["O", "4a", 0.0682, 0.6117, 0.6405], ["O", "4a", 0.0931, 0.1376, 0.6163]]}}, "measured": ["Measured at an unlisted temperature: a = 5.395 Å, b = 6.367 Å and c = 5.005 Å (Inorganic Materials (USSR) 37, 281, 2001; COD 1526802). The relaxed volume is 3.9% larger. In the measured cell, the relaxed fractional coordinates put every atom within 0.06 Å of its measured place."], "notes_on_the_results": {"notes": ["Relaxed LiGaO₂: space group Pna2_1, 16 atoms in the primitive cell, 11.16 Å³ per atom, 4.04 g/cm³", "Neighbours: Li has 4 O (1 at 1.99 and 3 at 2.01 Å) [LiO₄ tetrahedron, angles 107 to 115°]. Ga has 4 O (2 at 1.87 and 2 at 1.88 Å) [GaO₄ tetrahedron]. O1 has 2 Ga at 1.87 and 1.88 Å and 2 Li at 1.99 and 2.01 Å. O2 has 2 Ga at 1.87 and 1.88 Å and 2 Li at 2.01 Å. The shortest Li–Ga distance is 3.12 Å, Li–Li 3.14 Å and Ga–Ga 3.14 Å.", "Formation energy: −2.017 eV per atom, from bcc Li (space group Im-3m), α-Ga (space group Cmce) and O₂ molecules.", "Magnetism: no moments survive from a start with parallel spins.", "Band gap (PBE): 3.21 eV, direct, at Γ."]}, "run_times": {"this_calculation": ["PBE single point, 2 runs (16 atoms): 12 s (54 k-points, spin-polarised) and 25 s (200 k-points) on 4 vCPUs (Intel Xeon).", "PBE relaxation (16 atoms, 54 k-points, 5 steps): 21 s on 4 vCPUs (Intel Xeon).", "PBE single point with band energies, 2 runs (16 atoms, 54 k-points): 10 s (bands at 4 k-points) and 34 s (bands at 93 k-points) on 4 vCPUs (Intel Xeon).", "Together these used 6.8 vCPU-minutes."]}}